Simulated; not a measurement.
{"formula": "Ba4Rh3Cu", "space_group": "Pmm2", "property": "plasma frequency and Fermi velocity", "method": {"name": "r²SCAN", "program": "The DFT code and BoltzTraP2 26.3.1", "known_error": "In our tests on 28 metals, its plasma frequencies missed the measured ones by 13% in the median and were mostly too high, most of all in the magnets Fe and FeSn, at 1.7 and 2.6 times the measured."}, "notes": ["BoltzTraP2 interpolated the bands from 1045 irreducible k-points. The sums over the Fermi surface are at 300 K, without spin–orbit coupling. The plasma frequency is Drude's, unscreened. All electrons are taken to have one mean free path λ, which isn't calculated. Correlations that make electrons heavier are left out.", "These are the figures of the magnetic order that is given, and can change much with that order."], "caution": "The crystal's structure or ground state is in some doubt; see the notes after the results.", "values": {"plasma_frequency_eV": 2.43, "rms_fermi_velocity_1e5_m_per_s": 3.42, "resistivity_times_mean_free_path_1e-16_ohm_m2": 31.4, "lowest_plasma_frequency_eV": 0.9, "highest_plasma_frequency_eV": 3.83, "resistivity_times_mean_free_path_along_best_axis_1e-16_ohm_m2": 13.1, "resistivity_times_mean_free_path_along_worst_axis_1e-16_ohm_m2": 172, "spin_polarisation_of_current_percent": -2}, "structure": {"cell": {"a": 4.664, "b": 4.797, "c": 10.805}, "sites": [["Ba", "1a", 0, 0, 0], ["Ba", "1b", 0, 0.5, 0.4932], ["Ba", "1c", 0.5, 0, 0.292], ["Ba", "1d", 0.5, 0.5, 0.7809], ["Rh", "1a", 0, 0, 0.6749], ["Rh", "1b", 0, 0.5, 0.1724], ["Rh", "1c", 0.5, 0, 0.6005], ["Cu", "1d", 0.5, 0.5, 0.1005]], "relaxed_in": "r²SCAN", "starting_structure": "a calculated one from the Alexandria database"}, "ground_state": {"method": "r²SCAN", "program": "dft", "energy_above_hull_meV_per_atom": 29, "magnetic_order": "ferromagnetic", "kind_of_order_is_decided_in_this_method": false}, "notes_on_the_results": {"notes": ["The plasma frequency is 3.83 eV along a, 1.50 along b and 0.90 along c, with a root mean square of 2.43.", "The resistivity times λ is 13.1 × 10⁻¹⁶ Ω m² along a, 73.9 along b and 172 along c, with a harmonic mean of 31.4.", "The mean plasma frequency is 1.71 eV for the majority spin and 1.73 eV for the minority spin, which add in squares. In these sums the two spins have 0.26 and 0.32 states per eV and atom, with root-mean-square velocities of 3.59 and 3.28 × 10⁵ m/s. With one relaxation time, the current's spin polarisation is 2%, in favour of the minority spin.", "The remaining notes are on the crystal's structure and ground state.", "The magnetic order is undecided, since the lowest states are too close to rank with confidence. DFT often gives a metal weak moments that the real one lacks, so this one's may not be real."]}, "run_times": {"this_property": ["r²SCAN single point with band energies, 8 runs (8 atoms, 432 k-points, spin-polarised): from 29 s (bands at 64 k-points) to 66 s (bands at 522 k-points) on 16 vCPUs (AMD EPYC), summing to 6.8 min.", "BoltzTraP2, band interpolation and Boltzmann transport, 4 runs (8 atoms): from 3 s (8 bands, 64 irreducible k-points) to 9 s (9 bands, 1,045 irreducible k-points) on 4 vCPUs (AMD EPYC), summing to 19 s.", "Together these used 1.8 vCPU-hours."]}}